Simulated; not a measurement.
{"formula": "Si", "space_group": "C2/m", "property": "band gap under pressure", "method": {"name": "r²SCAN, from cells of slightly less and more volume with the shape and atoms relaxed, at 0 K", "program": "dft", "known_error": "In our tests of r²SCAN on nine mostly stiff crystals without moments, the gap's dE/d ln V was on average 1.0 eV from the measured one and its dE/dP 7 meV per GPa, though a soft crystal's error per GPa can be many times that."}, "caution": "Some of these results are doubtful; see the notes after them.", "values": {"gap_slope_with_pressure_meV_per_GPa": -16.7, "gap_slope_with_log_volume_eV": 1.47, "least_direct_gap_slope_with_log_volume_eV": 0.88, "hydrostatic_bulk_modulus_GPa": 87.9}, "measured": ["Measured on Si (diamond, Fd-3m): bulk modulus 99 GPa.", "Measured on Si (Fd-3m): bulk modulus 97.9 GPa (298 K, adiabatic, Voigt-Reuss-Hill average).", "Measured on Si (Fd-3m): bulk modulus 99 GPa (experimental reference value).", "Measured on Si (Fd-3m): pressure slope of the gap -14.1 meV/GPa (indirect).", "Measured on Si (Fd-3m): pressure slope of the gap -14.1 meV/GPa.", "Measured on Si (diamond, Fd-3m): pressure slope of the gap -14 meV/GPa (290 K)."], "structure": {"cell": {"a": 13.846, "b": 3.847, "c": 6.338, "beta": 96.8}, "sites": [["Si", "4i", 0.0556, 0, 0.3743], ["Si", "4i", 0.2128, 0, 0.5575], ["Si", "4i", 0.273, 0, 0.9146], ["Si", "4i", 0.441, 0, 0.8465]], "relaxed_in": "r²SCAN", "starting_structure": "a calculated one from the Alexandria database"}, "ground_state": {"method": "r²SCAN", "program": "dft", "energy_above_hull_meV_per_atom": 82, "band_gap_eV": 0.42, "magnetic_order": "none"}, "notes_on_the_results": {"notes": ["With 2% less and more volume (steps of 0.02 in ln V), and the shape and atoms relaxed, the pressure changes by +1.83 and −1.69 GPa, which is a bulk modulus of 87.9 GPa. Each 1% of volume changes a by 0.40%, b by 0.33% and c by 0.28%, and the angles too.", "The r²SCAN gap changes by −30 meV when squeezed and by +29 meV when stretched, so dE/d ln V is 1.47 eV and dE/dP is −16.7 meV per GPa.", "The least direct gap changes by −18 meV when squeezed and by +17 meV when stretched, so its dE/d ln V is 0.88 eV and its dE/dP is −10.0 meV per GPa.", "A slope of under 1 eV in the volume is within the method's error, so even its sign is unsure.", "The remaining notes are on the crystal's structure and ground state.", "Another structure of this formula, a measured one (COD 4104917) in space group Fd-3m, lies 82 meV per atom below the crystal.", "In r²SCAN, a gap as narrow as this crystal's is often half the real one, or less."]}, "run_times": {"this_property": ["r²SCAN relaxation in a fixed cell, 7 runs (8 atoms, 240 k-points): from 7 s (3 steps) to 11 s (4 steps) on 16 vCPUs (AMD EPYC), summing to 63 s.", "r²SCAN single point with band energies, 3 runs (8 atoms, bands at 75 k-points): from 10 s to 11 s (both of those: 162 k-points) on 4 vCPUs (AMD EPYC), summing to 31 s.", "Together these used 19 vCPU-minutes."]}}